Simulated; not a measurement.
{"formula": "Fe(IO3)3", "space_group": "P6_3", "property": "band gap", "method": {"name": "HSE06, without phonons or spin–orbit coupling, but for the values that name the coupling", "program": "dft", "known_error": "In our tests on 44 magnetic insulators of 3d metals, HSE06 missed the measured gap, mostly an edge of absorption, by 0.7 eV on average, and was usually too wide."}, "notes": ["HSE06's band edges were sought on its k-mesh, at points where the ground state's bands lie at or near their edges, and where its own levels pointed to a narrower gap. So a place that symmetry doesn't fix is usually taken from those bands, and is only rough.", "Excitations within a partly filled d shell can absorb light far below this gap.", "That is with the moments along c, and is only an estimate, since a magnet's band edges may be other states in the two methods.", "Coordinates of k are in the reciprocal axes of the conventional cell.", "The remaining notes are on the crystal's structure and ground state.", "r²SCAN can choose the wrong magnetic order, or give one to a crystal that really has none."], "structure": {"cell": {"a": 9.277, "c": 5.251}, "sites": [["Fe", "2b", "1/3", "2/3", 0], ["I", "6c", 0.0216, 0.3363, 0.3621], ["O", "6c", 0.0503, 0.2229, 0.1112], ["O", "6c", 0.1273, 0.5466, 0.2169], ["O", "6c", 0.1885, 0.7115, 0.7705]], "relaxed_in": "r²SCAN", "starting_structure": "a calculated one from the Materials Project"}, "values": {"band_gap_eV": 3.74, "gap_type": "indirect", "valence_top_at": "near k = (0.31, 0.34, 0.24)", "conduction_bottom_at": "Γ", "least_direct_gap_eV": 3.81, "least_direct_gap_at": "near k = (0, 0, 0.1)", "band_gap_with_spin_orbit_eV": 3.73}, "measured": ["The measured optical gap is 2.1 eV, taken as an indirect gap, at an unstated temperature, by optical absorption, taken here to be of the form with space group P6_3 (Liang et al., Inorganic Chemistry Frontiers, 2021).", "A measured optical gap includes the effect of vibrations, which usually narrow it, by as much as 1 eV in the widest gaps. The exciton's binding lowers it too, and only some calculations include that. It can lie above a calculated one where the gap is indirect or forbidden, or where it is read from a Tauc plot, which depends on the kind of transition that is assumed."], "ground_state": {"method": "r²SCAN", "program": "dft", "energy_above_hull_meV_per_atom": 0, "band_gap_eV": 1.98, "band_gap_with_spin_orbit_eV": 1.97, "magnetic_order": "antiferromagnetic"}, "notes_on_the_results": {"notes": ["The gap with spin–orbit coupling is HSE06's, less the 0.01 eV that the coupling takes from the gap in r²SCAN on this structure."]}, "run_times": {"this_property": ["HSE06 single point with band energies (26 atoms, 36 k-points, bands at 8 k-points, spin-polarised): 3.3 min on 16 vCPUs (AMD EPYC)."]}}